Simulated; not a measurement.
{"formula": "Sc12Fe6Ga", "space_group": "Im-3", "property": "plasma frequency and Fermi velocity", "method": {"name": "r²SCAN", "program": "The DFT code and BoltzTraP2 26.3.1", "known_error": "In our tests on 28 metals, its plasma frequencies missed the measured ones by 13% in the median and were mostly too high, most of all in the magnets Fe and FeSn, at 1.7 and 2.6 times the measured."}, "notes": ["BoltzTraP2 interpolated the bands from 98 irreducible k-points. The sums over the Fermi surface are at 300 K, without spin–orbit coupling. The plasma frequency is Drude's, unscreened. All electrons are taken to have one mean free path λ, which isn't calculated. Correlations that make electrons heavier are left out.", "These are the figures of the magnetic order that is given, and can change much with that order.", "The remaining notes are on the crystal's structure and ground state.", "r²SCAN puts the magnetic metals Cr, Fe and Co too low in energy beside many of their compounds, so one that has been made can seem unstable, most of all where that element is among its competing phases.", "r²SCAN can give a metal moments that are too large, or that the real one lacks, and can choose the wrong order."], "structure": {"cell": {"a": 9.037}, "sites": [["Sc", "24g", 0, 0.1927, 0.2899], ["Fe", "12e", 0.1189, 0, 0.5], ["Ga", "2a", 0, 0, 0]], "relaxed_in": "r²SCAN", "starting_structure": "a calculated one from the Alexandria database"}, "values": {"plasma_frequency_eV": 1.68, "rms_fermi_velocity_1e5_m_per_s": 1.51, "resistivity_times_mean_free_path_1e-16_ohm_m2": 28.6, "spin_polarisation_of_current_percent": 15}, "ground_state": {"method": "r²SCAN", "program": "dft", "energy_above_hull_meV_per_atom": 112, "magnetic_order": "ferromagnetic"}, "notes_on_the_results": {"notes": ["The mean plasma frequency is 1.28 eV for the majority spin and 1.10 eV for the minority spin, which add in squares. In these sums the two spins have 0.37 and 0.55 states per eV and atom, with root-mean-square velocities of 1.80 and 1.28 × 10⁵ m/s. With one relaxation time, the current's spin polarisation is 15%, in favour of the majority spin."]}, "run_times": {"this_property": ["r²SCAN single point with band energies, 5 runs (19 atoms, 256 k-points, spin-polarised): from 34 s (bands at 18 k-points) to 3.5 min (bands at 320 k-points) on 16 vCPUs, summing to 7.8 min.", "BoltzTraP2, band interpolation and Boltzmann transport, 3 runs (19 atoms, 21 bands): from 6 s (98 irreducible k-points) to 7 s (45 irreducible k-points) on 4 vCPUs (AMD EPYC), summing to 20 s.", "Together these used 2.1 vCPU-hours."]}}